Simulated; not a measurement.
{"series": "Ions by the loss of F from IrFClₙ, in the gas", "what_changes": "the number of Cl ligands, n", "about": "These values are gathered from the members' own records, and the series may have further members that aren't given here. A pair of members is compared in the methods that have both. The methods disagree on it if two put it in opposite orders, each by more than any stated margin, and it's otherwise too close to tell if one is within that margin. Signs are counted likewise. A percentage is null where the mean size is within the margin. Agreement between methods doesn't show that they're right.", "quantities": [{"quantity": "the threshold at 0 K of dissociative attachment, with the electron on what is lost, in eV", "methods_and_checks": ["A threshold is the least energy that an electron has to bring for the parts at rest, with no barrier or resonance calculated, and a negative one means that the step gives out energy. Single points in PySCF, in a triple-zeta basis with diffuse functions (quadruple zeta for CCSD(T)), on ωB97X-D3(BJ) structures, with a shared spin–orbit shift and, unless the value is vertical, zero-point energy. A member may never have been made. Each ion has the lowest form that any start reached. Other isomers weren't searched for, and may lie lower. Thresholds of attachment aren't checked against measurements."], "members": [{"member": "e⁻ + IrF → Ir + F⁻", "note": "The spin–orbit shift, which is only rough for a transition metal's ions, is 0.18 eV for this value.", "ωB97M-V": 0.84, "PBE0-D3(BJ)": 0.72, "r²SCAN-D4": 1.03, "B2GP-PLYP-D3(BJ)": 0.64, "CCSD(T)": 0.68}, {"member": "e⁻ + IrFCl → IrCl + F⁻", "ωB97M-V": 1.29, "PBE0-D3(BJ)": 1.38, "r²SCAN-D4": 1.59, "B2GP-PLYP-D3(BJ)": 1.23, "CCSD(T)": 1.34}, {"member": "e⁻ + IrFCl2 → IrCl2 + F⁻", "ωB97M-V": -0.21, "PBE0-D3(BJ)": -0.01, "r²SCAN-D4": 0.17, "B2GP-PLYP-D3(BJ)": -0.17, "CCSD(T)": -0.19}, {"member": "e⁻ + IrFCl3 → IrCl3 + F⁻", "ωB97M-V": -0.29, "PBE0-D3(BJ)": -0.06, "r²SCAN-D4": 0.29, "B2GP-PLYP-D3(BJ)": -0.24, "CCSD(T)": -0.25}], "agreement": {"margin": 0.05, "all methods": {"on_each_member's_sign": {"agree": 2, "disagree": 2}, "on_each_pair's_order": {"agree": 5, "disagree": 1}}, "PBE0-D3(BJ) against ωB97M-V": {"on_each_member's_sign": {"agree": 3, "disagree": 0, "too_close_to_tell": 1}, "on_each_pair's_order": {"agree": 5, "disagree": 0, "too_close_to_tell": 1}, "mean_difference": 0.1, "mean_absolute_difference_as_percent_of_the_mean_size": 24.3, "mean_absolute_difference_in_changes_between_members_as_percent_of_their_mean_size": 20.0}, "r²SCAN-D4 against ωB97M-V": {"on_each_member's_sign": {"agree": 2, "disagree": 2}, "on_each_pair's_order": {"agree": 5, "disagree": 1}, "mean_difference": 0.363, "mean_absolute_difference_as_percent_of_the_mean_size": 55.1, "mean_absolute_difference_in_changes_between_members_as_percent_of_their_mean_size": 21.6}, "B2GP-PLYP-D3(BJ) against ωB97M-V": {"on_each_member's_sign": {"agree": 4, "disagree": 0}, "on_each_pair's_order": {"agree": 6, "disagree": 0}, "mean_difference": -0.0425, "mean_absolute_difference_as_percent_of_the_mean_size": 13.3, "mean_absolute_difference_in_changes_between_members_as_percent_of_their_mean_size": 14.7}, "CCSD(T) against ωB97M-V": {"on_each_member's_sign": {"agree": 4, "disagree": 0}, "on_each_pair's_order": {"agree": 6, "disagree": 0}, "mean_difference": -0.0125, "mean_absolute_difference_as_percent_of_the_mean_size": 10.3, "mean_absolute_difference_in_changes_between_members_as_percent_of_their_mean_size": 11.2}}}, {"quantity": "the threshold at 0 K of dissociative ionisation, in eV", "methods_and_checks": ["A threshold is the least energy that an electron has to bring for the parts at rest, with no barrier or resonance calculated, and a negative one means that the step gives out energy. Single points in PySCF, in a triple-zeta basis with diffuse functions (quadruple zeta for CCSD(T)), on ωB97X-D3(BJ) structures, with a shared spin–orbit shift and, unless the value is vertical, zero-point energy. A member may never have been made. Each ion has the lowest form that any start reached. Other isomers weren't searched for, and may lie lower. The check that follows covers only the members that are marked as within it. On 16 measured thresholds of dissociative ionisation (of halomethanes, three hydrides and three carbonyls), ωB97M-V is off by a mean of 0.25 eV (2.1%), which passes the limit of 3% that was set beforehand, as do its trends."], "members": [{"member": "e⁻ + IrF → Ir⁺ + F + 2 e⁻", "note": "The methods disagree on the spin of Ir⁺: the triplet is lower in ωB97M-V, by up to 0.13 eV. The relaxed Ir⁺ is taken as the quintet in every method. The spin–orbit shift, which is only rough for a transition metal's ions, is 0.23 eV for this value.", "ωB97M-V": 13.04, "PBE0-D3(BJ)": 12.8, "r²SCAN-D4": 13.16, "B2GP-PLYP-D3(BJ)": 12.8, "CCSD(T)": 12.69}, {"member": "e⁻ + IrFCl → IrCl⁺ + F + 2 e⁻", "ωB97M-V": 13.65, "PBE0-D3(BJ)": 13.56, "r²SCAN-D4": 13.93, "B2GP-PLYP-D3(BJ)": 13.68, "CCSD(T)": 13.72}, {"member": "e⁻ + IrFCl2 → IrCl2⁺ + F + 2 e⁻", "ωB97M-V": 13.2, "PBE0-D3(BJ)": 12.98, "r²SCAN-D4": 13.18, "B2GP-PLYP-D3(BJ)": 13.07, "CCSD(T)": 13.13}, {"member": "e⁻ + IrFCl3 → IrCl3⁺ + F + 2 e⁻", "note": "The quartet of IrCl3⁺ lies too close to its doublet to be sure of its spin.", "ωB97M-V": 12.63, "PBE0-D3(BJ)": 12.55, "r²SCAN-D4": 12.77, "B2GP-PLYP-D3(BJ)": 12.38, "CCSD(T)": 12.53}], "agreement": {"margin": 0.05, "all methods": {"on_each_member's_sign": {"agree": 4, "disagree": 0}, "on_each_pair's_order": {"agree": 5, "disagree": 0, "too_close_to_tell": 1}}, "PBE0-D3(BJ) against ωB97M-V": {"on_each_member's_sign": {"agree": 4, "disagree": 0}, "on_each_pair's_order": {"agree": 6, "disagree": 0}, "mean_difference": -0.157, "mean_absolute_difference_as_percent_of_the_mean_size": 1.2, "mean_absolute_difference_in_changes_between_members_as_percent_of_their_mean_size": 18.9}, "r²SCAN-D4 against ωB97M-V": {"on_each_member's_sign": {"agree": 4, "disagree": 0}, "on_each_pair's_order": {"agree": 5, "disagree": 0, "too_close_to_tell": 1}, "mean_difference": 0.13, "mean_absolute_difference_as_percent_of_the_mean_size": 1.1, "mean_absolute_difference_in_changes_between_members_as_percent_of_their_mean_size": 28.6}, "B2GP-PLYP-D3(BJ) against ωB97M-V": {"on_each_member's_sign": {"agree": 4, "disagree": 0}, "on_each_pair's_order": {"agree": 6, "disagree": 0}, "mean_difference": -0.147, "mean_absolute_difference_as_percent_of_the_mean_size": 1.2, "mean_absolute_difference_in_changes_between_members_as_percent_of_their_mean_size": 29.5}, "CCSD(T) against ωB97M-V": {"on_each_member's_sign": {"agree": 4, "disagree": 0}, "on_each_pair's_order": {"agree": 6, "disagree": 0}, "mean_difference": -0.112, "mean_absolute_difference_as_percent_of_the_mean_size": 1.1, "mean_absolute_difference_in_changes_between_members_as_percent_of_their_mean_size": 40.1}}}, {"quantity": "the threshold at 0 K of dissociative attachment, with the electron on what remains, in eV", "methods_and_checks": ["A threshold is the least energy that an electron has to bring for the parts at rest, with no barrier or resonance calculated, and a negative one means that the step gives out energy. Single points in PySCF, in a triple-zeta basis with diffuse functions (quadruple zeta for CCSD(T)), on ωB97X-D3(BJ) structures, with a shared spin–orbit shift and, unless the value is vertical, zero-point energy. A member may never have been made. Each ion has the lowest form that any start reached. Other isomers weren't searched for, and may lie lower. Thresholds of attachment aren't checked against measurements."], "members": [{"member": "e⁻ + IrF → Ir⁻ + F", "note": "ωB97M-V is 0.41 eV from CCSD(T) for this value, so the main value is unsure. The spin–orbit shift, which is only rough for a transition metal's ions, is 0.40 eV for this value.", "ωB97M-V": 2.78, "PBE0-D3(BJ)": 2.53, "r²SCAN-D4": 2.73, "B2GP-PLYP-D3(BJ)": 2.49, "CCSD(T)": 2.37}, {"member": "e⁻ + IrFCl → IrCl⁻ + F", "note": "The doublet of IrCl⁻ lies too close to its quartet to be sure of its spin.", "ωB97M-V": 2.87, "PBE0-D3(BJ)": 2.76, "r²SCAN-D4": 2.93, "B2GP-PLYP-D3(BJ)": 2.71, "CCSD(T)": 2.69}, {"member": "e⁻ + IrFCl2 → IrCl2⁻ + F", "ωB97M-V": 0.09, "PBE0-D3(BJ)": 0.27, "r²SCAN-D4": 0.58, "B2GP-PLYP-D3(BJ)": 0.12, "CCSD(T)": 0.09}, {"member": "e⁻ + IrFCl3 → IrCl3⁻ + F", "note": "The quartet of IrCl3⁻ lies too close to its doublet to be sure of its spin.", "ωB97M-V": -0.51, "PBE0-D3(BJ)": -0.11, "r²SCAN-D4": 0.48, "B2GP-PLYP-D3(BJ)": -0.25, "CCSD(T)": -0.36}], "agreement": {"margin": 0.05, "all methods": {"on_each_member's_sign": {"agree": 3, "disagree": 1}, "on_each_pair's_order": {"agree": 6, "disagree": 0}}, "PBE0-D3(BJ) against ωB97M-V": {"on_each_member's_sign": {"agree": 4, "disagree": 0}, "on_each_pair's_order": {"agree": 6, "disagree": 0}, "mean_difference": 0.055, "mean_absolute_difference_as_percent_of_the_mean_size": 15.0, "mean_absolute_difference_in_changes_between_members_as_percent_of_their_mean_size": 17.5}, "r²SCAN-D4 against ωB97M-V": {"on_each_member's_sign": {"agree": 3, "disagree": 1}, "on_each_pair's_order": {"agree": 6, "disagree": 0}, "mean_difference": 0.373, "mean_absolute_difference_as_percent_of_the_mean_size": 25.4, "mean_absolute_difference_in_changes_between_members_as_percent_of_their_mean_size": 27.7}, "B2GP-PLYP-D3(BJ) against ωB97M-V": {"on_each_member's_sign": {"agree": 4, "disagree": 0}, "on_each_pair's_order": {"agree": 6, "disagree": 0}, "mean_difference": -0.04, "mean_absolute_difference_as_percent_of_the_mean_size": 11.8, "mean_absolute_difference_in_changes_between_members_as_percent_of_their_mean_size": 14.3}, "CCSD(T) against ωB97M-V": {"on_each_member's_sign": {"agree": 4, "disagree": 0}, "on_each_pair's_order": {"agree": 6, "disagree": 0}, "mean_difference": -0.11, "mean_absolute_difference_as_percent_of_the_mean_size": 11.8, "mean_absolute_difference_in_changes_between_members_as_percent_of_their_mean_size": 14.5}}}]}